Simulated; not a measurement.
{"material": "amorphous Al₀.₆Si₀.₄O₁.₀₃N₀.₄₄ on GaN", "family": "amorphous insulators on GaN and silicon carbide", "design": {"channel": "GaN", "host": "Al", "guest": "Si", "share": 0.4, "nitrogen": 0.3}, "what": "one cell of amorphous Al₀.₆Si₀.₄O₁.₀₃N₀.₄₄", "formula": "Al30N22O52Si20", "method": "Quenched from the melt with the learned potential PET-MAD, which also gave the vibrations, and relaxed with its cell in r²SCAN (our DFT code). The gap with vibrations is from one snapshot, so its difference from the gap at rest is noisy. A gap is at Γ. It passes over one filled level for every 20 anions, and up to as many empty ones that are spread over fewer than ten atoms. The optical permittivity is from r²SCAN in VASP.", "check_against_measurements": {"summary": "Barriers for holes were compared with 18 photoemission values from three groups, mostly of simple oxides on GaN. A change of insulator within one group's values was 0.63 eV off, against 1.03 eV for predicting no change, but among the metal oxides alone it was hardly better than predicting no change. Barriers for electrons failed the same check (1.6 eV off, no better than no change), and oxynitrides, the interface's own dipole and the other properties are unchecked.", "properties": {"barrier for holes": {"bar": "missed, with an error in a change of 0.63 eV, where 0.5 was allowed and predicting no change gives 1.03", "least_change_taken_as_resolved": "0.65 eV"}}, "failed": {"barrier for electrons": "an error in a change of 1.63 eV, against a bar of 0.50 and 1.60 for predicting no change"}}, "known_limit": "Against 12 measured cases on GaN and SiC, ten of this method's conduction edges were within about 0.8 eV, as often high as low. MgO's was about 3 eV too low, and that of an oxide of Al and Ti 1.5 eV too high. So a change in the barrier for electrons between insulators was no better than predicting none.", "caveats": ["By our own rule, a cell is partly crystallised if its cations' strongest Bragg peak is over half a perfect crystal's. Glassy ones have 0.15 to 0.4 of it, and some lie between.", "The hybrid's gaps of these glasses can miss those of real films by about 2 eV either way. Silica's is 9.9 eV against a measured 8.9 (Afanas'ev and Stesmans, 2000), and MgO's barriers on GaN are 2.3 eV for holes and 0.1 for electrons, against a measured 1.2 and 2.8 (Supardan and colleagues, 2019)."], "quench_ps": 13.8, "partly_crystallised": false, "density_g_cm3": 2.46, "optical_permittivity_zz": 2.615, "gap_ev": {"r2scan": 3.899, "hse06": 4.812, "dielectric_dependent_pbe0": 6.742, "dielectric_dependent_pbe0_with_vibrations": 6.267}, "cations": {"Al": {"anions_around": 4.167, "median_bond_angstrom": 1.809}, "Si": {"anions_around": 4.05, "median_bond_angstrom": 1.685}}, "largest_force_left_ev_angstrom": 0.051, "structure_from_learned_potential": {"lattice_angstrom": [[11.942, 0.0, 0.0], [0.0, 11.942, 0.0], [0.0, 0.0, 11.942]], "sites_fractional": [["O", 0.8772, 0.4459, 0.4718], ["O", 0.7987, 0.613, 0.3183], ["O", 0.0029, 0.3678, 0.0664], ["N", 0.7109, 0.1392, 0.1678], ["Al", 0.8525, 0.31, 0.3849], ["N", 0.2134, 0.5445, 0.7078], ["Al", 0.9913, 0.1005, 0.2762], ["O", 0.9333, 0.0239, 0.6327], ["Al", 0.3088, 0.2091, 0.7979], ["O", 0.459, 0.359, 0.402], ["O", 0.5826, 0.5483, 0.4146], ["O", 0.0933, 0.0202, 0.0062], ["Al", 0.3383, 0.433, 0.9255], ["N", 0.7502, 0.9682, 0.7346], ["Al", 0.6255, 0.9307, 0.8153], ["O", 0.0734, 0.4515, 0.8605], ["Al", 0.7324, 0.3279, 0.8251], ["Al", 0.3371, 0.8805, 0.7821], ["Al", 0.3474, 0.4141, 0.487], ["Al", 0.4704, 0.0642, 0.4091], ["Si", 0.5611, 0.3075, 0.0265], ["Si", 0.6391, 0.2276, 0.2545], ["Si", 0.8498, 0.9186, 0.65], ["Al", 0.7148, 0.6623, 0.2128], ["O", 0.6709, 0.8196, 0.9171], ["Al", 0.9578, 0.1158, 0.5262], ["Si", 0.0922, 0.3622, 0.9651], ["O", 0.2629, 0.8938, 0.9125], ["Al", 0.9508, 0.9726, 0.0009], ["O", 0.6797, 0.0475, 0.9069], ["O", 0.9842, 0.8348, 0.3335], ["Al", 0.6486, 0.1381, 0.0173], ["O", 0.0112, 0.5727, 0.347], ["N", 0.2252, 0.3893, 0.0178], ["Si", 0.3075, 0.6625, 0.4141], ["O", 0.2497, 0.1267, 0.9052], ["Si", 0.4364, 0.0365, 0.6708], ["Al", 0.9209, 0.6943, 0.6121], ["O", 0.3097, 0.0196, 0.1266], ["N", 0.8174, 0.6327, 0.856], ["O", 0.7635, 0.9375, 0.2958], ["O", 0.5061, 0.1828, 0.024], ["Si", 0.7763, 0.0126, 0.1729], ["Al", 0.1639, 0.0412, 0.6582], ["N", 0.6287, 0.7521, 0.3042], ["O", 0.9169, 0.041, 0.1663], ["O", 0.3359, 0.7381, 0.5196], ["N", 0.1547, 0.8941, 0.4778], ["O", 0.2625, 0.2992, 0.5133], ["O", 0.9803, 0.8492, 0.9204], ["N", 0.2126, 0.7869, 0.7219], ["Al", 0.1254, 0.8575, 0.8545], ["Si", 0.3464, 0.4872, 0.7188], ["O", 0.924, 0.0485, 0.3991], ["O", 0.3242, 0.0639, 0.3749], ["N", 0.2712, 0.527, 0.4234], ["O", 0.965, 0.244, 0.2939], ["O", 0.104, 0.701, 0.8763], ["N", 0.4149, 0.5405, 0.8286], ["Si", 0.5422, 0.6445, 0.3276], ["N", 0.6999, 0.2991, 0.3647], ["Si", 0.8892, 0.5259, 0.3565], ["Al", 0.1843, 0.0331, 0.4244], ["Si", 0.7911, 0.0784, 0.8185], ["O", 0.8251, 0.8646, 0.5258], ["Si", 0.7774, 0.5384, 0.7478], ["O", 0.1827, 0.7044, 0.3521], ["N", 0.6848, 0.2848, 0.9636], ["Al", 0.504, 0.4718, 0.1413], ["O", 0.8784, 0.4212, 0.2681], ["O", 0.3771, 0.4392, 0.2052], ["N", 0.3037, 0.9741, 0.6511], ["O", 0.02, 0.7134, 0.5103], ["N", 0.4842, 0.9296, 0.7633], ["N", 0.5665, 0.3316, 0.1767], ["O", 0.1341, 0.0742, 0.2872], ["Si", 0.6223, 0.8875, 0.2766], ["O", 0.5968, 0.6176, 0.9435], ["Al", 0.9246, 0.3726, 0.6051], ["Al", 0.5979, 0.4057, 0.405], ["Al", 0.9996, 0.3638, 0.2078], ["Si", 0.1473, 0.6621, 0.7483], ["O", 0.2004, 0.1809, 0.701], ["N", 0.4904, 0.4277, 0.9887], ["O", 0.907, 0.0707, 0.8942], ["Al", 0.1481, 0.5392, 0.3417], ["Si", 0.0815, 0.7882, 0.4161], ["O", 0.7784, 0.2015, 0.7664], ["Al", 0.0897, 0.1098, 0.8833], ["O", 0.8024, 0.6076, 0.6329], ["N", 0.7496, 0.7155, 0.0762], ["Al", 0.2741, 0.0988, 0.2364], ["O", 0.4283, 0.1538, 0.7405], ["O", 0.0134, 0.6345, 0.7148], ["O", 0.5176, 0.1724, 0.3084], ["Al", 0.2547, 0.8409, 0.5812], ["Si", 0.1619, 0.2515, 0.586], ["O", 0.4138, 0.4611, 0.6074], ["Al", 0.4333, 0.2972, 0.2668], ["O", 0.3006, 0.2447, 0.2237], ["N", 0.112, 0.1273, 0.5281], ["Si", 0.7056, 0.8487, 0.0509], ["O", 0.493, 0.0631, 0.5512], ["O", 0.1348, 0.4207, 0.2474], ["Si", 0.1457, 0.4223, 0.7483], ["O", 0.4118, 0.6754, 0.3257], ["Al", 0.2484, 0.0136, 0.0005], ["O", 0.1011, 0.9955, 0.7837], ["O", 0.5797, 0.5796, 0.2024], ["O", 0.0657, 0.2483, 0.8986], ["Al", 0.9494, 0.7212, 0.8391], ["N", 0.6566, 0.4664, 0.7928], ["N", 0.0749, 0.3541, 0.6411], ["Al", 0.2506, 0.3754, 0.1642], ["Al", 0.8736, 0.9071, 0.3948], ["O", 0.9098, 0.8088, 0.7101], ["O", 0.8127, 0.936, 0.0513], ["O", 0.5393, 0.9524, 0.3536], ["Si", 0.5463, 0.5119, 0.8732], ["O", 0.8468, 0.4155, 0.7281], ["N", 0.2834, 0.3653, 0.7875], ["N", 0.6336, 0.9273, 0.1396], ["O", 0.8941, 0.2487, 0.5215], ["Si", 0.7168, 0.6781, 0.9423]]}, "structure_after_r2scan": {"lattice_angstrom": [[11.698, 0.041, 0.08], [0.041, 12.121, 0.186], [0.08, 0.186, 11.961]], "sites_fractional": [["O", 0.8372, 0.4365, 0.4822], ["O", 0.8206, 0.6205, 0.3181], ["O", 0.9959, 0.3741, 0.0677], ["N", 0.7038, 0.1336, 0.1606], ["Al", 0.8484, 0.3054, 0.385], ["N", 0.2116, 0.5432, 0.7047], ["Al", 0.9866, 0.1031, 0.2717], ["O", 0.9453, 0.0203, 0.6314], ["Al", 0.3094, 0.2082, 0.7945], ["O", 0.4607, 0.3548, 0.4004], ["O", 0.5879, 0.5381, 0.4133], ["O", 0.095, 0.0147, 0.0065], ["Al", 0.3366, 0.4327, 0.923], ["N", 0.753, 0.9792, 0.7331], ["Al", 0.6278, 0.9379, 0.8165], ["O", 0.0662, 0.4445, 0.8567], ["Al", 0.7376, 0.3343, 0.824], ["Al", 0.3397, 0.8815, 0.778], ["Al", 0.352, 0.4124, 0.4885], ["Al", 0.4713, 0.0603, 0.4038], ["Si", 0.5619, 0.3128, 0.0239], ["Si", 0.6379, 0.2229, 0.2483], ["Si", 0.8524, 0.9225, 0.6511], ["Al", 0.725, 0.6606, 0.2156], ["O", 0.6729, 0.8242, 0.9174], ["Al", 0.9602, 0.1153, 0.5232], ["Si", 0.0883, 0.3611, 0.9669], ["O", 0.2686, 0.891, 0.9126], ["Al", 0.9527, 0.9672, 0.9958], ["O", 0.6804, 0.0528, 0.9058], ["O", 0.9831, 0.8398, 0.3306], ["Al", 0.6481, 0.1447, 0.0115], ["O", 0.0118, 0.5382, 0.4129], ["N", 0.2217, 0.3927, 0.0177], ["Si", 0.3062, 0.6587, 0.4136], ["O", 0.2534, 0.1224, 0.9028], ["Si", 0.4386, 0.0377, 0.6642], ["Al", 0.9208, 0.7004, 0.6153], ["O", 0.3122, 0.0239, 0.1249], ["N", 0.8176, 0.633, 0.8574], ["O", 0.7578, 0.9373, 0.2994], ["O", 0.5026, 0.1923, 0.0151], ["Si", 0.7706, 0.0084, 0.1713], ["Al", 0.162, 0.0421, 0.6593], ["N", 0.6327, 0.7446, 0.3068], ["O", 0.912, 0.0395, 0.1688], ["O", 0.3326, 0.7348, 0.5157], ["N", 0.1594, 0.8959, 0.4693], ["O", 0.2664, 0.2994, 0.5186], ["O", 0.9824, 0.8452, 0.9201], ["N", 0.2184, 0.7865, 0.7211], ["Al", 0.1298, 0.8537, 0.8559], ["Si", 0.3472, 0.4851, 0.7158], ["O", 0.9226, 0.0509, 0.3991], ["O", 0.3244, 0.0674, 0.3699], ["N", 0.274, 0.5252, 0.4265], ["O", 0.9605, 0.2446, 0.2885], ["O", 0.1087, 0.6975, 0.8775], ["N", 0.4115, 0.5398, 0.8245], ["Si", 0.5459, 0.6366, 0.3275], ["N", 0.6981, 0.2873, 0.3586], ["Si", 0.8842, 0.5202, 0.3778], ["Al", 0.1845, 0.0362, 0.4206], ["Si", 0.7938, 0.0847, 0.8158], ["O", 0.8226, 0.8727, 0.5291], ["Si", 0.7779, 0.5427, 0.7498], ["O", 0.1754, 0.6982, 0.3529], ["N", 0.6889, 0.2892, 0.962], ["Al", 0.5075, 0.4726, 0.1418], ["O", 0.8805, 0.4262, 0.2817], ["O", 0.3767, 0.4419, 0.2053], ["N", 0.3045, 0.9742, 0.6453], ["O", 0.0183, 0.7253, 0.5118], ["N", 0.4871, 0.9335, 0.7598], ["N", 0.5661, 0.33, 0.1725], ["O", 0.1323, 0.0788, 0.2834], ["Si", 0.6199, 0.8791, 0.2799], ["O", 0.5906, 0.6265, 0.937], ["Al", 0.9163, 0.3688, 0.6054], ["Al", 0.6032, 0.3966, 0.4065], ["Al", 0.9954, 0.3686, 0.209], ["Si", 0.1518, 0.6622, 0.7484], ["O", 0.1928, 0.1799, 0.7048], ["N", 0.4913, 0.434, 0.9894], ["O", 0.9115, 0.0705, 0.8905], ["Al", 0.1437, 0.5351, 0.3548], ["Si", 0.0825, 0.7937, 0.4134], ["O", 0.7832, 0.2086, 0.7646], ["Al", 0.0916, 0.1089, 0.8839], ["O", 0.8026, 0.6125, 0.634], ["N", 0.75, 0.7138, 0.0745], ["Al", 0.275, 0.1045, 0.2311], ["O", 0.4273, 0.1535, 0.7294], ["O", 0.015, 0.6405, 0.717], ["O", 0.5138, 0.1694, 0.3034], ["Al", 0.2573, 0.842, 0.5765], ["Si", 0.16, 0.2513, 0.5864], ["O", 0.4197, 0.4577, 0.6069], ["Al", 0.4311, 0.2989, 0.2664], ["O", 0.2958, 0.2505, 0.2223], ["N", 0.1164, 0.1295, 0.526], ["Si", 0.7067, 0.8465, 0.0519], ["O", 0.4993, 0.0635, 0.5445], ["O", 0.1285, 0.4329, 0.2476], ["Si", 0.1421, 0.421, 0.7448], ["O", 0.4135, 0.671, 0.3241], ["Al", 0.2526, 0.0093, 0.9993], ["O", 0.1053, 0.9931, 0.7878], ["O", 0.5878, 0.5752, 0.2033], ["O", 0.0663, 0.2436, 0.9129], ["Al", 0.9514, 0.7203, 0.8407], ["N", 0.6565, 0.4714, 0.7949], ["N", 0.0708, 0.3531, 0.6397], ["Al", 0.2472, 0.384, 0.1648], ["Al", 0.8721, 0.9116, 0.3957], ["O", 0.9062, 0.8108, 0.7133], ["O", 0.8147, 0.9332, 0.0514], ["O", 0.531, 0.9423, 0.3535], ["Si", 0.5442, 0.5182, 0.8729], ["O", 0.8472, 0.419, 0.7306], ["N", 0.2828, 0.3635, 0.7856], ["N", 0.6335, 0.9203, 0.1423], ["O", 0.897, 0.2472, 0.5203], ["Si", 0.7149, 0.6814, 0.9415]]}, "run_times": ["r²SCAN and HSE06 on the channel's crystal in our DFT code (4 atoms): 11 s on 16 vCPUs (Intel Xeon).", "melt, quench and vibrations of the glass with PET-MAD, 6 runs (124 atoms): 3,126 to 3,215 s each on 4 vCPUs (AMD EPYC).", "r²SCAN relaxation of the glass in our DFT code, 6 runs (124 atoms): 217 to 723 s each on 16 vCPUs (AMD EPYC).", "levels of the glass in our DFT code, once with HSE06 and twice with dielectric-dependent PBE0, 6 runs (124 atoms): 172 to 326 s each on 16 vCPUs (AMD EPYC, Intel Xeon).", "melt and quench of the insulator on the channel with PET-MAD, 10 runs (312 atoms): 786 to 1,884 s each on 16 vCPUs (AMD EPYC, Intel Xeon).", "r²SCAN relaxation of the stack in our DFT code, 10 runs (402 atoms): 315 to 1,106 s each on 16 vCPUs (AMD EPYC, Intel Xeon)."]}